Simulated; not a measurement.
{"formula": "ZnFeSnF6", "space_group": "C2", "property": "Bader charges", "method": {"name": "r²SCAN+U (U = 2.5 eV on Fe), with Bader's analysis of the density", "program": "our DFT code", "known_error": "In our tests on over 100 crystals, our DFT code's and VASP's mean charges of an element differed by 0.01 e in the median, and by about 0.3 e at most, in perchlorates, where our DFT code's match a calculation with all the electrons."}, "notes": ["A Bader charge is not an oxidation state: in a salt it's usually smaller, and in an alloy it also counts how the atoms share the space.", "Our own script averages the atoms' charges, and gives any maximum of the density on a bond between two like atoms of a non-metal or metalloid to those atoms.", "The values leave out spin–orbit coupling.", "The remaining notes are on the crystal's structure and ground state.", "In our tests on five chlorides and bromides, the gap in r²SCAN with a U was up to 1.5 eV too narrow. We have tested no fluoride, whose gap may be several eV too narrow.", "r²SCAN+U can choose the wrong magnetic order, or give one to a crystal that really has none."], "caution": "The crystal's structure or ground state is in some doubt; see the notes after the results.", "structure": {"cell": {"a": 5.347, "b": 9.553, "c": 5.071, "beta": 90.33}, "sites": [["Zn", "2a", 0, 0, 0], ["Fe", "2a", 0, 0.6714, 0], ["Sn", "2b", 0, 0.3464, 0.5], ["F", "4c", 0.1396, 0.8428, 0.7823], ["F", "4c", 0.1766, 0.5092, 0.7669], ["F", "4c", 0.1854, 0.1474, 0.7973]], "relaxed_in": "r²SCAN+U (U = 2.5 eV on Fe)", "starting_structure": "a calculated one from the Alexandria database"}, "values": {"mean_charges_e": {"Zn": 1.51, "Fe": 1.59, "Sn": 1.7, "F": -0.8}, "mean_basin_volumes_Å3": {"Zn": 8.6, "Fe": 9.9, "Sn": 20.5, "F": 15.1}}, "ground_state": {"method": "r²SCAN+U", "program": "our DFT code", "energy_above_hull_meV_per_atom": 59, "magnetic_order": "ferromagnetic", "kind_of_order_is_decided_in_this_method": false}, "notes_on_the_results": {"notes": ["The remaining notes are on the crystal's structure and ground state.", "The magnetic order is undecided, since the lowest states are too close to rank with confidence.", "The gap depends on the order: in r²SCAN+U and on the same k-points, another state, with opposed spins and no net moment, has a gap that is 0.09 eV wider."]}, "run_times": {"this_property": ["Our DFT code, r²SCAN+U single point with Bader charges (9 atoms, 320 k-points, spin-polarised): 41 s on 16 vCPUs (AMD EPYC)."]}}